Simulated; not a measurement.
{"formula": "MgMoO4", "space_group": "P2/c", "property": "lattice thermal conductivity", "of": {"temperature_K": 300}, "method": {"name": "harmonic phonons by finite displacements in r²SCAN", "program": "Our DFT code for the forces and phonopy 4.13 for the interpolation, with our own scripts for the force constants and sums", "known_error": "In our tests of r²SCAN, 11 of 136 crystals with a measured structure had an imaginary mode, and in 7 crystals whose lowest mode was at 20i to 73i cm⁻¹, VASP's lay within 9 cm⁻¹ of it."}, "notes": ["Wavevectors q are in the reciprocal axes of the conventional cell.", "The remaining notes are on the crystal's structure and ground state.", "The gap in r²SCAN is typically 20 to 30% too narrow, by our tests."], "caution": "The crystal's structure or ground state is in some doubt; see the notes after the results.", "values": {"conductivity_W_per_m_K": null}, "structure": {"cell": {"a": 4.691, "b": 5.701, "c": 4.884, "beta": 89.98}, "sites": [["Mg", "2e", 0, 0.177, 0.25], ["Mo", "2f", 0.5, 0.6895, 0.25], ["O", "4g", 0.2438, 0.1217, 0.5975], ["O", "4g", 0.2836, 0.3931, 0.0591]], "relaxed_in": "r²SCAN", "starting_structure": "a calculated one from the Materials Cloud three-dimensional crystals database, as copied in the data set Massive Atomic Diversity"}, "ground_state": {"method": "r²SCAN", "program": "our DFT code", "energy_above_hull_meV_per_atom": 6, "magnetic_order": "none"}, "notes_on_the_results": {"notes": ["No conductivity was calculated, since the Boltzmann equation needs every phonon to be real.", "There are imaginary modes at 1 of the 8 wavevectors that were calculated. The lowest calculated mode is 18i cm⁻¹ at q = (0, 1/2, 0). It has 68% of its kinetic energy on Mo, 19% on O and 13% on Mg. Mo moves furthest. So the crystal would probably distort at 0 K, unless zero-point motion prevents it. Heat can make such a structure stable, which harmonic phonons can't show.", "The remaining notes are on the crystal's structure and ground state.", "The crystal lies 6 meV per atom above another structure of this formula, a measured one (COD 2300504) in space group C2/m."]}, "run_times": {"this_property": ["Our DFT code, r²SCAN single point, 21 runs (12 atoms, 128 k-points): 10 to 20 s each on 4 vCPUs (AMD EPYC), summing to 6.0 min.", "Our DFT code, r²SCAN single point, 64 runs (24 atoms): from 7 s to 19 s (both of those: 64 k-points) on 16 vCPUs, summing to 11 min.", "Our DFT code, r²SCAN DFPT permittivity and Born charges with their ground state (12 atoms, 108 k-points, 108-point k-mesh for the density and further k-points of its own for the field's response): 8 s on 16 vCPUs (AMD EPYC).", "phonopy, phonon spectrum and thermal properties from given force constants (12 atoms): 5 s on 4 vCPUs (AMD EPYC).", "phonopy, phonon density of states from given force constants (12 atoms): 3 s on 4 vCPUs (AMD EPYC).", "Together these used 3.3 vCPU-hours."]}}